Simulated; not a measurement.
{"formula": "Zr3CoIr2Ga2Al", "space_group": "Amm2", "property": "Mössbauer parameters", "of": {"nucleus": "193Ir"}, "method": {"name": "r²SCAN", "program": "dft", "known_error": "These runs use the DFT code's usual PAW data, as the ground state did."}, "notes": ["The hyperfine field rests on the calculated magnetic order, leaves out its orbital and dipolar parts, which can be as large, and isn't given as a value. It has hardly been tested at this nucleus, and may be several times off.", "Spin–orbit coupling is left out, which can move the gradients at and beside Ir. In our tests it moved some heavy elements' by next to nothing, and Bi's in Bi₂Se₃ by over half.", "The gradients are those of the magnetic state, whose order, uneven filling of the orbitals or slight distortion can give a site a gradient or an asymmetry that the structure's symmetry forbids.", "The remaining notes are on the crystal's structure and ground state.", "r²SCAN puts the magnetic metals Cr, Fe and Co too low in energy beside many of their compounds, so one that has been made can seem unstable, most of all where that element is among its competing phases.", "r²SCAN can give a metal moments that are too large, or that the real one lacks, and can choose the wrong order."], "caution": "The crystal's structure or ground state is in some doubt; see the notes after the results.", "structure": {"cell": {"a": 3.289, "b": 12.587, "c": 7.229}, "sites": [["Zr", "2a", 0, 0, 0], ["Zr", "4d", 0, 0.1972, 0.4176], ["Co", "2a", 0, 0, 0.6122], ["Ir", "4e", 0.5, 0.1647, 0.1158], ["Ga", "4e", 0.5, 0.1307, 0.7411], ["Al", "2b", 0.5, 0, 0.3528]], "relaxed_in": "r²SCAN", "starting_structure": "a calculated one from the Open Quantum Materials Database"}, "values": {"sites": {"Ir": {"isomer_shift_mm_per_s": 1.55, "quadrupole_splitting_mm_per_s": 6.3, "Vzz_1e21_V_per_m2": 40.7, "asymmetry": 0.16, "Vzz_axis": "along a", "contact_hyperfine_field_T": null}}}, "ground_state": {"method": "r²SCAN", "program": "dft", "energy_above_hull_meV_per_atom": 17, "magnetic_order": "ferromagnetic", "kind_of_order_is_decided_in_this_method": false}, "notes_on_the_results": {"notes": ["The parameters are for atoms at rest. Velocities are for the γ ray of 73 keV. The splitting has the sign of eQVzz, for the ground level's tabulated quadrupole moment Q of +751 mb (Stone, IAEA, INDC(NDS)-0833, 2021).", "At Ir the calculation gives a contact hyperfine field of −8.4 T, counted as positive along the crystal's net spin moment.", "By Löwdin's projections in the DFT code, Ir's d orbitals hold 8.00 electrons, and dxy + dx²−y² − (dxz + dyz)/2 − dz² is +0.06, with z along the axis of Vzz. These counts move charge from anions to cations, so they compare only between sites with like neighbours, and to about 0.03 electron. A positive imbalance makes Vzz more positive, but uneven p orbitals, which aren't counted, often outweigh it.", "The isomer shift is against Ir metal, from the density at the nucleus by a straight line that is fitted to the measured shifts of 7 sites. So few sites make the known error itself unsure, and five of them are complex ions, which we calculated in salts of our own choice.", "The remaining notes are on the crystal's structure and ground state.", "The magnetic order is undecided, since the lowest states are too close to rank with confidence."]}, "run_times": {"this_property": ["r²SCAN single point with electric field gradients (9 atoms, 2,688 k-points, spin-polarised): 4.2 min on 16 vCPUs (Intel Xeon).", "r²SCAN single point with electric field gradients on a coarser k-mesh as a check (9 atoms, 1,344 k-points, spin-polarised): 3.4 min on 16 vCPUs (Intel Xeon).", "r²SCAN single point (9 atoms, 624 k-points, spin-polarised): 55 s on 16 vCPUs (AMD EPYC).", "Together these used 2.3 vCPU-hours."]}}